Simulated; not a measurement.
{"formula": "Zr2NbRu5B2", "space_group": "P4/mbm", "property": "Bader charges", "method": {"name": "r²SCAN, with Bader's analysis of the density", "program": "our DFT code", "known_error": "In our tests on over 100 crystals, our DFT code's and VASP's mean charges of an element differed by 0.01 e in the median, and by about 0.3 e at most, in perchlorates, where our DFT code's match a calculation with all the electrons."}, "notes": ["Sites are numbered by element in the order of the structure's list, and are given only where an element's atoms differ by 0.05 e or more.", "A Bader charge is not an oxidation state: in a salt it's usually smaller, and in an alloy it also counts how the atoms share the space.", "Our own script averages the atoms' charges, and gives any maximum of the density on a bond between two like atoms of a non-metal or metalloid to those atoms.", "Electrons between the atoms, as in an electride, count as an atom's unless the density has a maximum there."], "structure": {"cell": {"a": 9.442, "c": 3.097}, "sites": [["Zr", "4g", 0.1753, 0.6753, 0], ["Nb", "2a", 0, 0, 0], ["Ru", "2c", 0, 0.5, 0.5], ["Ru", "8j", 0.0709, 0.2179, 0.5], ["B", "4g", 0.3786, 0.8786, 0]], "relaxed_in": "r²SCAN", "starting_structure": "a calculated one from the Alexandria database"}, "values": {"mean_charges_e": {"Zr": 1.71, "Nb": 1.2, "Ru": -0.78, "B": -0.36}, "charges_of_unlike_sites_e": {"Ru1": -0.54, "Ru2": -0.84}, "mean_basin_volumes_Å3": {"Zr": 12.4, "Nb": 12.8, "Ru": 16.9, "B": 8.0}}, "ground_state": {"method": "r²SCAN", "program": "our DFT code", "energy_above_hull_meV_per_atom": 0, "magnetic_order": "none"}, "run_times": {"this_property": ["Our DFT code, r²SCAN single point with Bader charges (20 atoms, 324 k-points): 34 s on 16 vCPUs (Intel Xeon)."]}}